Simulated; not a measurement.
{"property": "core-level binding energies and their shifts (XPS)", "surface": "hydroxylated wurtzite ZnO(10-10), with 3.0 terminal OH, 3.0 bridging OH and 3.0 H₂O per nm²", "species": "MoO2Cl2 (dichlorodioxomolybdenum), after a reaction on the surface. It is split into ClHMoO3 (with OH from the slab, with no bond to the surface) and Cl (bonded to the surface's Zn). Within the adsorbate 1 Mo–Cl bond opened. Within the slab 1 Zn–O bond opened.", "structure_from": "r²SCAN+rVV10 in our DFT code relaxed it, after a search with a learned potential. That search was for the whole adsorbate and met this product on the way, so other products may lie lower, and the barrier to it wasn't calculated. In that functional it lies at -1.56 eV from the clean slab and the free adsorbate.", "series": ["Core levels of the products of the adsorption of compounds of Mo on hydroxylated wurtzite ZnO(10-10), with 3.0 terminal OH, 3.0 bridging OH and 3.0 H₂O per nm², changing the ligands", "Core levels of the products of the adsorption of MoO2Cl2 on wurtzite ZnO(10-10), changing how the surface is ended"], "slab": "The slab was cut from the bulk crystal, with 4 bilayers, of which the lowest 2 are held. Water was partly split on it, at places that were sought with the learned potential PET-MAD and ranked in r²SCAN+rVV10. Its back has the same ending, which is held too. Here its cell has 32 H, 82 O, 64 Zn, Mo and 2 Cl in all, on 1.34 nm², which makes 0.75 of the added species per nm².", "definition": "A binding energy is the energy that takes one electron out of that atom's core shell, with the other electrons relaxed and the nuclei held, as in the main line of an X-ray photoelectron spectrum (XPS). It counts from the clean face's vacuum level, with the substrate's own lines held where they are on the clean face, as spectra are aligned in practice. A measured spectrum counts from the sample's Fermi level, and so lies several eV lower, so it's the distances between the lines here, the substrate's included, that compare with one. A shift is this line less the other, so that a positive one is a higher binding energy. Its initial-state part is the change in the depth of the shell's Kohn–Sham level without a hole, and its final-state part is the rest, which is negative where the hole is better screened. Satellites, multiplets and vibrations are left out.", "method": "Plane-wave PAW DFT in VASP 6.6.1, in r²SCAN, HSE06 and PBEsol, all on that one structure, with a cutoff of 450 eV, real-space projectors, Gaussian smearing of 0.05 eV, the Γ point, and the Coulomb kernel cut off across the vacuum. The PAW files are H, O, Zn, Mo_sv and Cl_GW. Each energy is the difference of two self-consistent total energies, with and without the hole (ΔSCF). The hole is spherical and has no spin, and the rest of the core is frozen. The runs have no spin. The electron leaves the slab. Our own classical correction turns the thin slab, with a hole in every cell, into a thick solid with one hole. It treats the hole as a charge in a layered dielectric (after Komsa and Pasquarello, Phys. Rev. Lett. 110, 095505, 2013), whose permittivity is the slab's own answer to a field in r²SCAN. With a hole the bands' fillings are held, with few or no empty bands, so VASP's warnings of too few bands and of their order are expected. The energy is minimised until a step gains under 3 meV, or for at most 16 steps (twice, if those still gain over 30), in PBEsol from the ground state's orbitals, and then in each other functional from the last one's. That aims at the state which grows out of the ground state, though where the hole pulls an empty level down, electrons can drift into it. Charges are Bader's, from critic2, and count the hole's own. They're only a rough guide to a shift, since a hole makes its atom's basin swell, and the border between two atoms of one element moves easily. So a species' gain of Bader electrons overstates what the hole draws from the slab, most of all where its atom is bonded to the surface. A bond here is a distance within about 0.4 Å of the sum of two covalent radii.", "scale": "", "known_errors": "Our lab check was on OH, water and small molecules on oxides, half of them on TiO₂. r²SCAN missed 14 measured shifts between two lines of one element in one sample by 0.30 eV on average, or 11% of their mean size (HSE06 by 0.31 eV and PBEsol by 0.29 eV), and by 1.1 at most, and had the right sign in 14 of the 14 of 0.2 eV or more. It missed 4 distances between lines of unlike elements by 0.34 eV on average, or 0.16% (HSE06 by 0.26 eV and PBEsol by 0.53 eV), and by 0.5 at most. That met our own marks. It had no case like this one, with such a species on this sort of substrate, so these values' errors may be larger. A transition metal's own line in a compound is less sure: r²SCAN missed 6 measured shifts of Ti, Cr, Fe and Co between gases by 0.45 eV on average, or 18% (HSE06 by 0.30 eV). The scale of Mo and Zn is set in a metallic crystal, and carries over to other materials less well. On such scales r²SCAN's binding energies of gases were off from measurements by -0.1 to +0.1 eV for Sn, -1.2 to -0.3 eV for Ti, -1.1 to -0.3 eV for Cr, +0.3 to +0.4 eV for Fe and +0.2 to +0.9 eV for Co (at most 0.3%), and no other element was tested. A distance between such a line and another element's has that error too, and shifts between like compounds should be surer. On the molecules by which we chose the PAW files, r²SCAN's shifts differed on average from those of all-electron PySCF, whose whole core relaxes, by 0.17 eV for Mo (3%; 4 molecules; 0.04 eV in the final-state part alone), 0.09 eV for Cl (3%; 7 molecules; 0.03 eV in the final-state part alone), 0.03 eV for O (2%; 8 molecules; 0.05 eV in the final-state part alone) and 0.14 eV for Zn (6%; 3 molecules; 0.29 eV in the final-state part alone). In tests on a few insulators and semiconductors, a line moved by 0.03 eV on average and 0.16 at most with the holes twice as far apart, at the same coverage (21 holes, in PBEsol); by 0.03 eV on average and 0.10 at most with a thicker slab (9 holes, in PBEsol); by 0.01 eV on average and 0.08 at most with a finer k-mesh (15 holes, in PBEsol); by 0.03 eV on average and 0.13 at most with a cutoff of 600 eV and exact projectors (9 holes, in r²SCAN). Between our thin slabs of one compound, the distance of the substrate's own lines from each other varies by up to about 0.4 eV (0.7 in SrTiO₃). No shift of a surface species from a free molecule was checked against measurements, and such a one also has the error of the face's vacuum level. The lines are for this coverage, and include the field of the species in the other cells. In three PBEsol tests outside metals, a quarter of the coverage moved a line by 0.14 to 0.37 eV, or 14 to 27% of the species' change to the vacuum level. A line also depends on its structure: bonds 0.02 Å shorter moved one molecule's Hf 4f by 0.22 eV.", "substrate": {"about": "Its own lines are of a hole on one atom near the clean slab's middle, which is only 6 Å under its outermost atoms, moved by their initial-state shifts to the mean of that element's atoms there.", "binding_energy_eV": {"Zn 2p3/2": {"r²SCAN": 1025.69, "HSE06": 1025.85, "PBEsol": 1025.55}, "O 1s": {"r²SCAN": 534.95, "HSE06": 534.95, "PBEsol": 535.05}}, "electronic_permittivity_in_the_slab's_middle_in_r²SCAN": 4.2, "change_of_the_vacuum_level_from_the_clean_face's_in_r²SCAN_eV": 0.7}, "lines": [{"line": "Mo 3d5/2", "atom": "Mo1", "which_is": "Mo in ClMoO2, bonded to 2 O and Cl, and to O of the surface", "atoms_like_it_with_itself": 1, "bond_lengths_ang": {"O": [1.68, 1.71], "Cl": [2.27], "surface O": [1.83]}, "height_over_the_clean_face's_outermost_heavy_atom_ang": 2.2, "doubt": "Its energy was slow to settle, probably as electrons drifted into a level that the hole pulls down. So every functional's value may include some or all of that transfer, and a measured line may be split, or lie higher. The functionals differ by over 1 eV, which is far more than usual.", "binding_energy_eV": {"r²SCAN": 237.23, "HSE06": 238.17, "PBEsol": 236.73}, "shifts": [{"from": "free MoO2Cl2's Mo bonded to 2 O and 2 Cl", "eV": {"r²SCAN": -2.39, "HSE06": -2.1, "PBEsol": -2.41}, "initial-state_part_in_r²SCAN_eV": -0.96, "final-state_part_in_r²SCAN_eV": -1.43}], "in_r²SCAN": {"bader_charge_without_and_with_the_hole_e": [2.55, 2.24], "species'_gain_of_bader_electrons_with_the_hole": 0.56, "correction_for_the_hole's_images_already_included_eV": 2.98}}, {"line": "Cl 2p3/2", "atom": "Cl2", "which_is": "Cl, bonded to Zn of the surface", "atoms_like_it_with_itself": 1, "bond_lengths_ang": {"surface Zn": [2.25]}, "hydrogen_bonds": ["accepted from O, 2.38 Å from the H", "accepted from O, 2.31 Å from the H"], "height_over_the_clean_face's_outermost_heavy_atom_ang": 0.5, "binding_energy_eV": {"r²SCAN": 203.35, "HSE06": 203.41, "PBEsol": 203.31}, "shifts": [{"from": "free MoO2Cl2's Cl bonded to Mo", "eV": {"r²SCAN": -3.19, "HSE06": -3.18, "PBEsol": -3.26}, "initial-state_part_in_r²SCAN_eV": -2.02, "final-state_part_in_r²SCAN_eV": -1.17}], "in_r²SCAN": {"bader_charge_without_and_with_the_hole_e": [-0.68, 0.04], "species'_gain_of_bader_electrons_with_the_hole": 0.24, "correction_for_the_hole's_images_already_included_eV": 2.86}}, {"line": "O 1s", "atom": "O3", "which_is": "O in ClMoO2, bonded to Mo", "atoms_like_it_with_itself": 2, "bond_lengths_ang": {"Mo": [1.68]}, "height_over_the_clean_face's_outermost_heavy_atom_ang": 3.1, "doubt": "Its energy was slow to settle, probably as electrons drifted into a level that the hole pulls down. So every functional's value may include some or all of that transfer, and a measured line may be split, or lie higher. ", "binding_energy_eV": {"r²SCAN": 536.11, "HSE06": 536.3, "PBEsol": 536.09}, "shifts": [{"from": "the substrate's own line", "eV": {"r²SCAN": 1.16, "HSE06": 1.35, "PBEsol": 1.04}, "initial-state_part_in_r²SCAN_eV": 0.81, "final-state_part_in_r²SCAN_eV": 0.35}, {"from": "free MoO2Cl2's O bonded to Mo", "eV": {"r²SCAN": -2.28, "HSE06": -2.14, "PBEsol": -2.37}, "initial-state_part_in_r²SCAN_eV": -1.23, "final-state_part_in_r²SCAN_eV": -1.05}], "in_r²SCAN": {"bader_charge_without_and_with_the_hole_e": [-0.78, -0.5], "species'_gain_of_bader_electrons_with_the_hole": 0.3, "range_of_the_like_atoms'_initial-state_shifts_from_this_one_eV": [0.0, 0.13], "correction_for_the_hole's_images_already_included_eV": 3.16}}, {"line": "Cl 2p3/2", "atom": "Cl4", "which_is": "Cl in ClMoO2, bonded to Mo", "atoms_like_it_with_itself": 1, "bond_lengths_ang": {"Mo": [2.27]}, "height_over_the_clean_face's_outermost_heavy_atom_ang": 3.1, "binding_energy_eV": {"r²SCAN": 204.48, "HSE06": 204.64, "PBEsol": 204.41}, "shifts": [{"from": "free MoO2Cl2's Cl bonded to Mo", "eV": {"r²SCAN": -2.06, "HSE06": -1.95, "PBEsol": -2.16}, "initial-state_part_in_r²SCAN_eV": -1.11, "final-state_part_in_r²SCAN_eV": -0.95}], "in_r²SCAN": {"bader_charge_without_and_with_the_hole_e": [-0.51, 0.13], "species'_gain_of_bader_electrons_with_the_hole": 0.22, "correction_for_the_hole's_images_already_included_eV": 3.22}}, {"line": "Zn 2p3/2", "atom": "Zn5", "which_is": "surface Zn bonded to 3 O, and to Cl of the species", "atoms_like_it_with_itself": 1, "bond_lengths_ang": {"O": [1.96, 1.96, 1.99], "species Cl": [2.25]}, "height_over_the_clean_face's_outermost_heavy_atom_ang": -1.6, "binding_energy_eV": {"r²SCAN": 1026.27, "HSE06": 1026.44, "PBEsol": 1026.11}, "shifts": [{"from": "the substrate's own line", "eV": {"r²SCAN": 0.58, "HSE06": 0.59, "PBEsol": 0.56}, "initial-state_part_in_r²SCAN_eV": 0.44, "final-state_part_in_r²SCAN_eV": 0.14}], "in_r²SCAN": {"bader_charge_without_and_with_the_hole_e": [1.25, 1.83], "correction_for_the_hole's_images_already_included_eV": 2.7}}, {"line": "O 1s", "atom": "O6", "which_is": "surface O bonded to H, and to Mo of the species", "atoms_like_it_with_itself": 1, "bond_lengths_ang": {"H": [1.01], "species Mo": [1.83]}, "hydrogen_bonds": ["donated to O, 1.63 Å from the H"], "height_over_the_clean_face's_outermost_heavy_atom_ang": 2.3, "doubt": "Its energy was slow to settle, probably as electrons drifted into a level that the hole pulls down. So every functional's value may include some or all of that transfer, and a measured line may be split, or lie higher. ", "binding_energy_eV": {"r²SCAN": 536.71, "HSE06": 536.81, "PBEsol": 536.65}, "shifts": [{"from": "the substrate's own line", "eV": {"r²SCAN": 1.76, "HSE06": 1.86, "PBEsol": 1.6}, "initial-state_part_in_r²SCAN_eV": 0.85, "final-state_part_in_r²SCAN_eV": 0.91}], "in_r²SCAN": {"bader_charge_without_and_with_the_hole_e": [-1.16, -0.74], "correction_for_the_hole's_images_already_included_eV": 3.12}}], "agreement_of_the_functionals": {"shifts_whose_sign_they_agree_on": 7, "shifts_whose_sign_they_disagree_on": 0, "their_mean_span": "0.21 eV, or 11% of the shifts' mean size"}, "clean_face's_top_atoms'_binding_energies_in_r²SCAN_eV": ["O bonded to H and Zn, 0.0 Å deep: 536.17", "Zn bonded to 4 O, 1.6 Å deep: 1026.02", "O bonded to 2 H and Zn, 0.0 Å deep: 537.30", "O bonded to H and 3 Zn, 1.6 Å deep: 536.60", "O bonded to 3 Zn, 1.6 Å deep: 534.72", "O bonded to 4 Zn, 2.6 Å deep: 534.95", "Zn bonded to 4 O, 2.6 Å deep: 1025.92"], "structure": {"about": "In Å, with z along the outward normal. The atoms with lines are numbered, and the rest of the species and the slab's nearest atoms follow.", "cell_ang": [[12.903, 0.0, 0.0], [0.0, 10.392, 0.0], [0.0, 0.0, 27.0]], "atoms": ["Mo1 0.00 0.00 0.00", "Cl2 1.57 2.65 -1.72", "O3 -0.74 -1.21 0.90", "Cl4 2.05 0.31 0.92", "Zn5 1.50 3.52 -3.79", "O6 -1.09 1.47 0.05", "O 0.16 -0.58 -1.60", "H -1.36 1.95 -0.79", "O 3.11 2.94 -4.76", "O -0.11 2.93 -4.73", "O 1.51 5.51 -3.87", "H 1.48 0.63 -2.98", "H 3.87 2.46 -1.76", "H 1.30 -2.74 -1.47", "O -2.03 2.33 -2.23", "H 1.59 6.05 -3.03", "Zn 1.50 -1.75 -3.72", "O 1.52 0.26 -3.88", "H -1.89 1.44 -2.74", "O 1.89 -2.90 -2.22", "H -3.04 2.38 -2.07", "Zn -1.73 -1.57 -3.75", "O -1.76 0.35 -3.80", "O -2.02 -2.79 -2.18", "Zn 3.20 0.98 -4.76", "O 4.73 2.40 -2.21", "Zn -0.18 0.96 -4.74", "Zn 4.73 3.62 -3.83", "Zn -1.73 3.60 -3.82", "Zn -0.11 3.56 -6.61", "Zn 3.11 3.56 -6.63"]}, "run_times": ["the ground state of a slab in VASP, in PBEsol and then r²SCAN and then HSE06, with its answer to a field (181 atoms): 5,048 s on 16 vCPUs (AMD EPYC).", "a core hole of a slab in VASP, in PBEsol and then r²SCAN and then HSE06, 6 runs (181 atoms): 3,382 to 5,492 s each on 16 vCPUs (AMD EPYC)."]}